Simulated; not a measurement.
{"formula": "KMoO2(PO4)", "space_group": "Fddd", "property": "lattice thermal conductivity", "of": {"temperature_K": 300}, "method": {"name": "harmonic phonons by finite displacements in r²SCAN", "program": "Our DFT code for the forces and phonopy 4.13 for the interpolation, with our own scripts for the force constants and sums", "known_error": "In our tests of r²SCAN, 11 of 136 crystals with a measured structure had an imaginary mode, and in 7 crystals whose lowest mode was at 20i to 73i cm⁻¹, VASP's lay within 9 cm⁻¹ of it."}, "notes": ["Wavevectors q are in the reciprocal axes of the conventional cell.", "The remaining notes are on the crystal's structure and ground state.", "In a wide-gap oxide of Ti, V, Nb, Ta, Mo or W, the gap in r²SCAN is typically 0 to 15% below the measured edge of absorption, by our tests."], "caution": "Some of these results are doubtful; see the notes after them.", "structure": {"origin_choice": 2, "cell": {"a": 11.142, "b": 12.373, "c": 15.503}, "sites": [["K", "16e", 0.3444, 0.125, 0.125], ["Mo", "16f", 0.125, 0.4029, 0.125], ["P", "16g", 0.125, 0.125, 0.4908], ["O", "32h", 0.0337, 0.0683, 0.4294], ["O", "32h", 0.0627, 0.0387, 0.7061], ["O", "32h", 0.0781, 0.3158, 0.2027]], "relaxed_in": "r²SCAN", "starting_structure": "a calculated one from the Materials Project"}, "values": {"conductivity_W_per_m_K": null}, "ground_state": {"method": "r²SCAN", "program": "our DFT code", "energy_above_hull_meV_per_atom": 0, "magnetic_order": "none"}, "notes_on_the_results": {"notes": ["No conductivity was calculated, since the Boltzmann equation needs every phonon to be real.", "There are imaginary modes at 1 of the 5 wavevectors that were calculated. The lowest calculated mode is 22i cm⁻¹ at the zone-boundary point q = (0, 1, 0). It has 51% of its kinetic energy on O, 30% on K and 15% on Mo. O moves furthest. So the crystal would probably distort at 0 K, unless zero-point motion prevents it. Heat can make such a structure stable, which harmonic phonons can't show."]}, "run_times": {"this_property": ["Our DFT code, r²SCAN single point, 125 runs: from 14 s (36 atoms, 4×4×4 k-mesh) to 77 s (72 atoms, 32 k-points) on 16 vCPUs (AMD EPYC), summing to 94 min.", "Our DFT code, r²SCAN DFPT permittivity and Born charges with their ground state (36 atoms, 16 k-points, further k-points of its own for the field's response): 19 s on 16 vCPUs (AMD EPYC).", "phonopy, phonon spectrum and thermal properties from given force constants (36 atoms): 14 s on 4 vCPUs (AMD EPYC).", "phonopy, phonon density of states from given force constants (36 atoms): 6 s on 4 vCPUs (AMD EPYC).", "Together these used 25 vCPU-hours."]}}